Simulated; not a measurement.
{"series": "Ag through openings in monolayer 1T-ZrS₂", "what_changes": "the opening", "about": "These values are gathered from the members' own records, and the series may have further members that aren't given here. A pair of members is compared in the methods that have both. The methods disagree on it if two put it in opposite orders, each by more than any stated margin, and it's otherwise too close to tell if one is within that margin. Signs are counted likewise. A percentage is null where the mean size is within the margin. Agreement between methods doesn't show that they're right.", "quantities": [{"quantity": "the barrier for one neutral atom to pass through, from where it lands on the upper face (0 where it falls into the opening; a low one can hide a deep trap, as it leaves out the energy to get away), in eV", "methods_and_checks": ["Plane-wave PAW DFT in our DFT code, on a neutral, free-standing sheet. r²SCAN+rVV10 (in TaS₂ and NbS₂, rev-vdW-DF2) relaxed the minima and paths, which the learned potential PET-MAD-S 1.6 proposed, and the other functionals are single points at its structures. The barriers are unchecked, as we found no measured one for a metal's passage through a known opening. Against related measurements, mostly on supported sheets or bulk crystals, r²SCAN+rVV10 missed two of our marks. Taking a top under the free atom's energy plus 0.3 eV as passable, it gave 4 of 5 reported outcomes (3 of them inferred with DFT's help), but not the only one that was blocked, Au at bilayer silica. For K on graphene it gave a binding 46% (0.46 eV) stronger, and a height just over 7% lower, than those on graphite, against marks of 25% and 7%. It met our marks on 6 bond lengths in graphene's holes (1.2% off on average; 4 are EXAFS fits of N-doped carbon powders) and on adatoms' sites and magnetism (5 of 6 right, but not Co's site). The search can miss a lower path or minimum. A second one, with other random starts and twice the effort, moved 5 of 58 random cases' barriers by over 0.1 eV: one down by 0.4 eV (53%), and four up by 8 to 14%. Another learned potential led DFT to a barrier over 0.1 eV lower in 2 of 27 (by 4 to 5%), and to such a deeper minimum in 1 of 28 (by 7% of its binding). Cells about twice as large moved 10 barriers by 0.05 eV on average (1.5% of their mean, but 45% of the smallest), and their binding energies by up to 7%, though the cases that depend most on the k-mesh weren't among them. In 4 cases VASP, on the same structures, differed by up to 0.02 eV in the barrier (at most 8%) and up to 0.13 eV in the binding energy (29% of that one)."], "members": [{"member": "no defect", "note": "The finer k-mesh moved r²SCAN+rVV10's barrier from 2.68 to 2.95 eV, so it probably depends on the cell's size too. On that mesh the guest leaves a band partly filled, which at this coverage costs an energy that a lone atom wouldn't pay.", "r²SCAN+rVV10": 2.95, "HSE06+rVV10": 2.99, "rev-vdW-DF2": 2.68, "RPBE": 2.8}, {"member": "one S vacancy in the upper face", "r²SCAN+rVV10": 2.87, "HSE06+rVV10": 2.94, "rev-vdW-DF2": 2.75, "RPBE": 2.97}, {"member": "two S vacancies, one in each face and as close as they can be", "r²SCAN+rVV10": 1.36, "HSE06+rVV10": 1.35, "rev-vdW-DF2": 1.3, "RPBE": 1.55}], "agreement": {"margin": 0.1, "all methods": {"on_each_member's_sign": {"agree": 3, "disagree": 0}, "on_each_pair's_order": {"agree": 2, "disagree": 0, "too_close_to_tell": 1}}, "HSE06+rVV10 against r²SCAN+rVV10": {"on_each_member's_sign": {"agree": 3, "disagree": 0}, "on_each_pair's_order": {"agree": 2, "disagree": 0, "too_close_to_tell": 1}, "mean_difference": 0.0333, "mean_absolute_difference_as_percent_of_the_mean_size": 1.7, "mean_absolute_difference_in_changes_between_members_as_percent_of_their_mean_size": 5.0}, "rev-vdW-DF2 against r²SCAN+rVV10": {"on_each_member's_sign": {"agree": 3, "disagree": 0}, "on_each_pair's_order": {"agree": 2, "disagree": 0, "too_close_to_tell": 1}, "mean_difference": -0.15, "mean_absolute_difference_as_percent_of_the_mean_size": 6.3, "mean_absolute_difference_in_changes_between_members_as_percent_of_their_mean_size": 13.2}, "RPBE against r²SCAN+rVV10": {"on_each_member's_sign": {"agree": 3, "disagree": 0}, "on_each_pair's_order": {"agree": 2, "disagree": 0, "too_close_to_tell": 1}, "mean_difference": 0.0467, "mean_absolute_difference_as_percent_of_the_mean_size": 6.1, "mean_absolute_difference_in_changes_between_members_as_percent_of_their_mean_size": 21.4}}}, {"quantity": "the atom's binding energy in the deepest minimum that was found at the opening with the sheet's atoms in their places, from the free atom (positive where it binds), in eV", "methods_and_checks": ["Plane-wave PAW DFT in our DFT code, on a neutral, free-standing sheet. r²SCAN+rVV10 (in TaS₂ and NbS₂, rev-vdW-DF2) relaxed the minima and paths, which the learned potential PET-MAD-S 1.6 proposed, and the other functionals are single points at its structures. The barriers are unchecked, as we found no measured one for a metal's passage through a known opening. Against related measurements, mostly on supported sheets or bulk crystals, r²SCAN+rVV10 missed two of our marks. Taking a top under the free atom's energy plus 0.3 eV as passable, it gave 4 of 5 reported outcomes (3 of them inferred with DFT's help), but not the only one that was blocked, Au at bilayer silica. For K on graphene it gave a binding 46% (0.46 eV) stronger, and a height just over 7% lower, than those on graphite, against marks of 25% and 7%. It met our marks on 6 bond lengths in graphene's holes (1.2% off on average; 4 are EXAFS fits of N-doped carbon powders) and on adatoms' sites and magnetism (5 of 6 right, but not Co's site). The search can miss a lower path or minimum. A second one, with other random starts and twice the effort, moved 5 of 58 random cases' barriers by over 0.1 eV: one down by 0.4 eV (53%), and four up by 8 to 14%. Another learned potential led DFT to a barrier over 0.1 eV lower in 2 of 27 (by 4 to 5%), and to such a deeper minimum in 1 of 28 (by 7% of its binding). Cells about twice as large moved 10 barriers by 0.05 eV on average (1.5% of their mean, but 45% of the smallest), and their binding energies by up to 7%, though the cases that depend most on the k-mesh weren't among them. In 4 cases VASP, on the same structures, differed by up to 0.02 eV in the barrier (at most 8%) and up to 0.13 eV in the binding energy (29% of that one)."], "members": [{"member": "no defect", "note": "The finer k-mesh moved r²SCAN+rVV10's barrier from 2.68 to 2.95 eV, so it probably depends on the cell's size too. On that mesh the guest leaves a band partly filled, which at this coverage costs an energy that a lone atom wouldn't pay.", "r²SCAN+rVV10": 1.73, "HSE06+rVV10": 1.56, "rev-vdW-DF2": 1.49, "RPBE": 0.87}, {"member": "one S vacancy in the upper face", "r²SCAN+rVV10": 2.92, "HSE06+rVV10": 2.8, "rev-vdW-DF2": 2.6, "RPBE": 1.81}, {"member": "two S vacancies, one in each face and as close as they can be", "r²SCAN+rVV10": 2.94, "HSE06+rVV10": 2.78, "rev-vdW-DF2": 2.76, "RPBE": 2.0}], "agreement": {"margin": 0.1, "all methods": {"on_each_member's_sign": {"agree": 3, "disagree": 0}, "on_each_pair's_order": {"agree": 2, "disagree": 0, "too_close_to_tell": 1}}, "HSE06+rVV10 against r²SCAN+rVV10": {"on_each_member's_sign": {"agree": 3, "disagree": 0}, "on_each_pair's_order": {"agree": 2, "disagree": 0, "too_close_to_tell": 1}, "mean_difference": -0.15, "mean_absolute_difference_as_percent_of_the_mean_size": 5.9, "mean_absolute_difference_in_changes_between_members_as_percent_of_their_mean_size": 4.1}, "rev-vdW-DF2 against r²SCAN+rVV10": {"on_each_member's_sign": {"agree": 3, "disagree": 0}, "on_each_pair's_order": {"agree": 2, "disagree": 0, "too_close_to_tell": 1}, "mean_difference": -0.247, "mean_absolute_difference_as_percent_of_the_mean_size": 9.7, "mean_absolute_difference_in_changes_between_members_as_percent_of_their_mean_size": 11.6}, "RPBE against r²SCAN+rVV10": {"on_each_member's_sign": {"agree": 3, "disagree": 0}, "on_each_pair's_order": {"agree": 2, "disagree": 0, "too_close_to_tell": 1}, "mean_difference": -0.97, "mean_absolute_difference_as_percent_of_the_mean_size": 38.3, "mean_absolute_difference_in_changes_between_members_as_percent_of_their_mean_size": 20.7}}}]}